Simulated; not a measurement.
{"formula": "Hf3TeBr7", "space_group": "Cm", "property": "electric field gradients and quadrupole couplings", "method": {"name": "r²SCAN+rVV10", "program": "dft", "known_error": "In our tests on 74 crystals, none a known magnet or with a U, 83 quadrupole couplings lay typically 10% from the measured ones, but small ones can be far off, and in four salts with nearly degenerate d orbitals Fe's Mössbauer splittings were mostly 1.6 to 3 times too large."}, "notes": ["The gradients are for atoms at rest. Vzz is the tensor's principal value of largest size. A coupling is the size of eQVzz/h, for the isotope's tabulated quadrupole moment Q (Stone, IAEA, INDC(NDS)-0833, 2021). A site's number counts its element's sites in the structure's order.", "Spin–orbit coupling is left out, which can move the gradients at and beside Hf and Te. In our tests it moved some heavy elements' by next to nothing, and Bi's in Bi₂Se₃ by over half.", "The gradients are those of the magnetic state, whose order, uneven filling of the orbitals or slight distortion can give a site a gradient or an asymmetry that the structure's symmetry forbids. Where it makes a site's atoms differ, the largest is given. An NQR line leaves out the hyperfine field of that order, which would split it.", "The remaining notes are on the crystal's structure and ground state.", "Without a U, the gap in r²SCAN+rVV10 of a compound with moments on an open d shell can be several times too narrow.", "r²SCAN+rVV10 can choose the wrong magnetic order, or give one to a crystal that really has none."], "structure": {"cell": {"a": 12.775, "b": 7.515, "c": 6.819, "beta": 90.6}, "sites": [["Hf", "2a", 0, 0, 0], ["Hf", "4b", 0.2102, 0.2208, 0.0067], ["Te", "2a", 0.1513, 0, 0.316], ["Br", "2a", 0.3118, 0, 0.773], ["Br", "2a", 0.6379, 0, 0.2114], ["Br", "2a", 0.8054, 0, 0.7818], ["Br", "4b", 0.0548, 0.253, 0.7512], ["Br", "4b", 0.3931, 0.2568, 0.2115]], "relaxed_in": "r²SCAN+rVV10", "starting_structure": "a calculated one from the Alexandria database"}, "values": {"sites": {"Hf1": {"Vzz_1e21_V_per_m2": -9.54, "asymmetry": 0.02, "isotope": "177Hf", "quadrupole_coupling_size_MHz": 777, "highest_NQR_line_MHz": 167}, "Hf2": {"Vzz_1e21_V_per_m2": 11.4, "asymmetry": 0.67, "isotope": "177Hf", "quadrupole_coupling_size_MHz": 933, "highest_NQR_line_MHz": 190}, "Te": {"Vzz_1e21_V_per_m2": 6.1, "asymmetry": 0.05}, "Br1": {"Vzz_1e21_V_per_m2": -15.7, "asymmetry": 0.24, "Vzz_axis": "at 84° to its shortest bond (to Hf)", "isotope": "79Br", "quadrupole_coupling_size_MHz": 117, "highest_NQR_line_MHz": 59.2}, "Br2": {"Vzz_1e21_V_per_m2": -16.1, "asymmetry": 0.6, "Vzz_axis": "at 85° to its shortest bond (to Hf)", "isotope": "79Br", "quadrupole_coupling_size_MHz": 120, "highest_NQR_line_MHz": 63.5}, "Br3": {"Vzz_1e21_V_per_m2": -7.02, "asymmetry": 0.0, "Vzz_axis": "at 62° to its shortest bond (to Hf)", "isotope": "79Br", "quadrupole_coupling_size_MHz": 52.4, "highest_NQR_line_MHz": 26.2}, "Br4": {"Vzz_1e21_V_per_m2": -13.3, "asymmetry": 0.46, "Vzz_axis": "at 85° to its shortest bond (to Hf)", "isotope": "79Br", "quadrupole_coupling_size_MHz": 99.5, "highest_NQR_line_MHz": 51.5}, "Br5": {"Vzz_1e21_V_per_m2": -15.4, "asymmetry": 0.75, "Vzz_axis": "at 86° to its shortest bond (to Hf)", "isotope": "79Br", "quadrupole_coupling_size_MHz": 115, "highest_NQR_line_MHz": 62.9}}}, "ground_state": {"method": "r²SCAN+rVV10", "program": "dft", "energy_above_hull_meV_per_atom": 18, "magnetic_order": "antiferromagnetic"}, "notes_on_the_results": {"notes": ["By Löwdin's projections, Br1's p orbital along the axis of Vzz holds 1.83 electrons, and the two across it 1.71 each on average; Br2's p orbital along the axis of Vzz holds 1.86 electrons, and the two across it 1.73 each on average; Br5's p orbital along the axis of Vzz holds 1.87 electrons, and the two across it 1.74 each on average. These counts move charge from anions to cations, so they compare only between sites with like neighbours, and to about 0.03 electron. In our tests an imbalance of under 0.2 electron followed the gradient poorly.", "The remaining notes are on the crystal's structure and ground state.", "The crystal's relaxation began in space group P3m1 with 11 atoms in the primitive cell, and didn't keep that symmetry."]}, "run_times": {"this_property": ["r²SCAN+rVV10 single point with electric field gradients (22 atoms, 72 k-points, spin-polarised): 3.0 min on 16 vCPUs (Intel Xeon).", "r²SCAN+rVV10 single point (22 atoms, 72 k-points, spin-polarised): 1.9 min on 16 vCPUs (Intel Xeon).", "Together these used 78 vCPU-minutes."]}}